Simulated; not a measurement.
{"formula": "RbSmCdSe3", "space_group": "Cmcm", "property": "effective masses", "method": {"name": "r²SCAN+rVV10 without spin–orbit coupling or phonons, as the bare bands' conductivity masses, averaged over each edge's carriers at 300 K", "program": "Our DFT code and BoltzTraP2 26.3.1", "known_error": "We have no test with 4f electrons in the core, and in our tests against HSE06 with spin–orbit coupling, r²SCAN's mean masses were 8% off for the electrons of 12 semiconductors and 13% off for the holes of nine, which were mostly too light."}, "notes": ["A carrier's mass is the harmonic mean over directions.", "The distance to the next band is the least at one k-point, among the states within 0.1 eV of the edge.", "Real 4f levels, which are left out, can lie within the gap, and then take the place of a band edge.", "The remaining notes are on the crystal's structure and ground state.", "Sm is calculated as trivalent, with its 4f electrons held in the core, so their moment and levels are left out. Its PAW file is pslibrary's, regenerated with an added f projector that was set by agreement with VASP.", "Sm's empty 4f level may really lie below the conduction band, and narrow the gap.", "The gap in r²SCAN+rVV10 is usually too narrow, unless a real 4f level lies inside it."], "structure": {"cell": {"a": 4.292, "b": 15.061, "c": 11.195}, "sites": [["Rb", "4c", 0, 0.2549, 0.25], ["Sm", "4a", 0, 0, 0], ["Cd", "4c", 0, 0.54, 0.25], ["Se", "4c", 0, 0.933, 0.25], ["Se", "8f", 0, 0.3715, 0.551]], "relaxed_in": "r²SCAN+rVV10", "starting_structure": "a calculated one from the Alexandria database"}, "values": {"electron_mass_mₑ": 0.33, "electron_masses_by_direction_mₑ": {"along a": 0.28, "along c": 0.34, "along b": 0.4}, "electron_density_of_states_mass_mₑ": 0.33, "effective_density_of_conduction_states_at_300_K_per_cm3": 4.7e+18, "conduction_bottom_at": "Γ", "distance_to_the_next_conduction_band_eV": 0.26, "hole_mass_mₑ": 0.98, "hole_masses_by_direction_mₑ": {"along a": 0.49, "along b": 1.5, "along c": 2.7}, "hole_density_of_states_mass_mₑ": 1.4, "effective_density_of_valence_states_at_300_K_per_cm3": 4e+19, "valence_top_at": "Γ", "distance_to_the_next_valence_band_eV": 0.0}, "ground_state": {"method": "r²SCAN+rVV10", "program": "our DFT code", "energy_above_hull_meV_per_atom": 18, "magnetic_order_without_4f_moments": "none"}, "run_times": {"this_property": ["Our DFT code, r²SCAN+rVV10 single point with band energies, 6 runs (12 atoms, 24 k-points): from 5 s (bands at 42 k-points) to 24 s (bands at 320 k-points) on 16 vCPUs (AMD EPYC), summing to 87 s.", "BoltzTraP2, band interpolation and Boltzmann transport (12 atoms, 8 bands, 526 irreducible k-points): 16 s on 4 vCPUs (AMD EPYC).", "Together these used 24 vCPU-minutes."]}}